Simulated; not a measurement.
{"formula": "CsK2InCl4", "space_group": "P2/m", "property": "relaxed structure and formation energy", "method": {"name": "r²SCAN+rVV10", "program": "dft"}, "notes": ["A learned potential took the relaxation's first steps, and DFT finished it. No distortion of lower symmetry was looked for, except any that an order of spins or orbitals brings, so the crystal may be unstable against one.", "The hull is built from a list of measured and predicted phases of these elements, in the same method. Most of those were relaxed by a learned potential and then loosely by DFT, which in a few left the potential's cell as it was.", "A label such as K1 counts that element's sites, in the structure's order.", "The formation energy is relative to bcc Cs, bcc K, fcc In and Cl₂ molecules.", "Our list of phases has no other structure of this formula, so none was compared.", "The gap of a halide in r²SCAN+rVV10 is typically 25 to 35% too narrow, by our tests."], "structure": {"cell": {"a": 7.797, "b": 4.508, "c": 8.005, "beta": 108.93}, "sites": [["Cs", "1a", 0, 0, 0], ["K", "1f", 0, 0.5, 0.5], ["K", "1g", 0.5, 0, 0.5], ["In", "1e", 0.5, 0.5, 0], ["Cl", "2m", 0.2557, 0, 0.7346], ["Cl", "2n", 0.2695, 0.5, 0.2733]], "relaxed_in": "r²SCAN+rVV10", "before_relaxation": {"source": "a calculated one from the Alexandria database", "space_group": "P2/m", "cell": {"a": 8.024, "b": 4.641, "c": 8.093, "beta": 109.28}, "sites": [["Cs", "1a", 0, 0, 0], ["K", "1f", 0, 0.5, 0.5], ["K", "1g", 0.5, 0, 0.5], ["In", "1e", 0.5, 0.5, 0], ["Cl", "2m", 0.2562, 0, 0.738], ["Cl", "2n", 0.2673, 0.5, 0.2699]]}}, "values": {"formation_energy_eV_per_atom": -1.934, "energy_above_hull_meV_per_atom": 75, "cohesive_energy_eV_per_atom": 3.25, "band_gap_eV": 3.64, "gap_is_direct": false, "least_direct_gap_eV": 3.76, "density_g_per_cm3": 2.92, "volume_Å3_per_atom": 33.27, "magnetic_order": "none", "dimensions_of_bonding": 3, "is_polar": false, "nearest_neighbours_Å": {"K–Cl": 3.08, "In–Cl": 3.25, "Cs–Cl": 3.35}, "neighbours": {"Cs": "6 Cl (2 at 3.35 and 4 at 3.36 Å) [CsCl₆ octahedron, angles 84 to 96°]", "K1": "6 Cl at 3.19 Å [KCl₆ octahedron, angles 86 to 94°]", "K2": "6 Cl at 3.08 Å [KCl₆ octahedron, angles 86 to 94°]", "In": "6 Cl (2 at 3.25 and 4 at 3.26 Å) [InCl₆ octahedron, angles 84 to 96°]", "Cl1": "3 K (1 at 3.08 and 2 at 3.19 Å), 2 In at 3.26 Å and 1 Cs at 3.35 Å", "Cl2": "3 K (2 at 3.08 and 1 at 3.19 Å), 1 In at 3.25 Å and 2 Cs at 3.36 Å"}, "lowest_mixture_of_other_formulas": [{"formula": "KCl", "space_group": "Fm-3m", "share_of_atoms": 0.5, "formation_energy_eV_per_atom": -2.288, "structure_is_from": "the Materials Project"}, {"formula": "Cs3InCl6", "space_group": "Pbcm", "share_of_atoms": 0.417, "formation_energy_eV_per_atom": -2.076, "structure_is_by_analogy": true}, {"formula": "In", "share_of_atoms": 0.083}], "energy_above_that_mixture_meV_per_atom": 75}, "notes_on_the_results": {"notes": ["Through its 6 Cl, In shares edges with 2 In. That count leaves out Cs and K.", "No moments survive from a start with parallel spins.", "The band gap is indirect, from the zone-boundary point k = (0.5, 0.5, 0) to the zone-boundary point k = (0.5, 0, 0). The least direct gap lies at the zone-boundary point k = (0.5, 0, 0). Here k is in the reciprocal axes of the conventional cell."], "on_the_method": {"known_error": "On compounds with a large volume per atom in our tests, it missed measured formation enthalpies by 0.06 eV per atom and volumes by 1.7% on average. Its competing phases and elements may have used any of our builds. Put on one zero, their energies agreed within 0.13 meV per atom in nine of ten, but about one magnetic run in fifty ended in another state."}}, "run_times": {"relaxation_and_ground_state": ["The learned potential PET-MAD, first guess at the structure, which DFT may not use (8 atoms): 15 s on 4 vCPUs (AMD EPYC).", "r²SCAN+rVV10 single point (8 atoms, 32 k-points, spin-polarised): 21 s on 4 vCPUs (Intel Xeon).", "r²SCAN+rVV10 relaxation (8 atoms, 32 k-points, 5 steps): 15 s on 4 vCPUs (Intel Xeon).", "r²SCAN+rVV10 relaxation (8 atoms, 128 k-points, 2 steps): 9 s on 16 vCPUs (Intel Xeon).", "r²SCAN+rVV10 single point with band energies (8 atoms, 32 k-points, bands at 96 k-points): 9 s on 16 vCPUs (Intel Xeon).", "r²SCAN+rVV10 single point with band energies (8 atoms, 32 k-points, bands at 32 k-points): 18 s on 4 vCPUs (Intel Xeon).", "Together these used 9.4 vCPU-minutes."]}}